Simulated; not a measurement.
{"material": "Fm-3m LaTe(100) on Pnma Co₂Si(100)", "family": "joints between two conductors", "design": {"substrate": "Co2Si", "film": "LaTe", "fit": 1}, "method": "One abrupt interface between two stoichiometric slabs in vacuum, at 0 K, with the film strained to the substrate. Indices are on the axes of each space group's standard setting. Each crystal was relaxed beforehand in r²SCAN+rVV10 in VASP. The learned potential PET-MAD ranked its faces and endings, and with D3 chose the arrangement, and but for magnetic metals and some other magnets set the film's thinning and inner displacements and each slab's far face, which DFT holds as they are. r²SCAN+rVV10 in our DFT code (PAW, 480 eV, dipole correction) relaxed up to 6 Å on each side of the interface, and the same atoms of each slab alone, for up to three pairs of endings. The values are those of the pair with the highest work of separation less the cost of its two cuts, which is the potential's less what the bare slabs gain in DFT.", "check_against_measurements": {"summary": "The works were compared with published values for 30 pairs. The 6 pairs of solid elements, whose values rest on estimated surface energies, were 0.27 J/m² off (root mean square), but the 24 of a metal on a carbide, nitride or boride, mostly measured as liquid drops and then raised by 28% (the median by which the solid metals' calculated surface energies exceed their liquids' measured surface tensions), were 1.3 J/m² too high on average, and their differences hardly beat predicting none (1.15 against 1.26 J/m²). The work functions of 41 faces, nearly all of elements, were 0.31 eV off, and 0.11 eV too low on average. Works between other compounds, and the distance, are unchecked. About a fifth of the library was added after this comparison: most of its magnets, ordered alloys and semimetals, every crystal of over 24 atoms, and those with Pr, Nd or a noble gas.", "properties": {"work of separation": {"bar": "missed, with an error in a change of 1.18 J/m², against a bar of 0.45 and 1.44 for predicting no change", "least_change_taken_as_resolved": "1.45 J/m²"}, "contact potential": {"bar": "missed, with an error in a change of 0.41 eV, against a bar of 0.30 and 0.82 for predicting no change", "least_change_taken_as_resolved": "0.45 eV"}}}, "warnings": ["Co₂Si is taken to have no magnetic order, and so has no spin here, whether or not r²SCAN would give it a moment.", "Nothing tests how far the two crystals would react in time, or whether this interface could be grown. Other faces, endings or oxygen contents can give very different values."], "substrate": {"formula": "Co2Si", "space_group": "Pnma", "lattice_lengths_A": [4.798, 3.659, 6.982], "face": "(100)", "cells_in_the_ending": 1, "outer_planes_before_relaxing": "Co, Co at 0.4 Å, CoSi at 1.1 Å, CoSi at 1.7 Å", "on_the_relaxed_bare_face": "each element's outermost atom lies at a depth of 0.0 Å for Co and 0.8 Å for Si", "bare_work_function_eV": 4.05}, "film": {"formula": "LaTe", "space_group": "Fm-3m", "lattice_lengths_A": [6.466, 6.466, 6.466], "face": "(100)", "cells_in_the_ending": 1, "outer_planes_before_relaxing": "LaTe, LaTe at 3.2 Å", "on_the_relaxed_bare_face": "each element's outermost atom lies at a depth of 0.0 Å for Te and 0.5 Å for La", "note": "The lattice lengths are the unstrained crystal's, and the bare levels the strained film's.", "bare_work_function_eV": 2.87}, "fit": "5 cells of LaTe(100) on 4 of Co₂Si(100), with [031] along [021], in 102.2 Å² and 160 atoms; the film is strained by +1.2% and −3.4% in the plane and +0.5% along its normal", "values": {"work_of_separation_J_per_m2": 2.63, "shortest_distance_across_A": 2.1, "contact_potential_eV": -1.18}, "standard_errors": {"work_of_separation_J_per_m2": 0.11, "contact_potential_eV": 0.18, "shortest_distance_across_A": 0.01}, "definitions": {"work_of_separation_J_per_m2": "The energy to part the interface into two relaxed slabs, with the film still strained.", "shortest_distance_across_A": "The shortest distance between an atom of the substrate and one of the film.", "contact_potential_eV": "The film's work function less the substrate's, on the bare faces that join.", "standard_errors": "Rough allowances for tied endings, a field in a slab, charge in r²SCAN's bands or a semimetal's gap on the k-mesh. They aren't statistical, and leave out the method's own error."}, "search": ["the learned potential PET-MAD, with D3's dispersion, relaxed 30 placings of 3 pairs of endings, and has a work of separation of 2.70 J/m² for this one", "Co₂Si ends, before relaxing and in one cell of its face, in Co, Co at 0.4 Å, CoSi at 1.1 Å, CoSi at 1.7 Å", "LaTe ends, before relaxing and in one cell of its face, in LaTe, LaTe at 3.2 Å"], "other_endings": ["in the same DFT with Co₂Si ending in Co, CoSi at 0.7 Å, CoSi at 1.3 Å, Co at 2.0 Å, which ranks 0.09 J/m² behind: contact potential −1.54 eV and work of separation 2.42 J/m², with a bare work function of 4.41 eV for Co₂Si and La–Co nearest across (its joined cell's furthest atom, of La, moved 0.75 Å)", "in the same DFT with Co₂Si ending in CoSi, CoSi at 0.7 Å, Co at 1.4 Å, Co at 1.8 Å, which ranks 0.51 J/m² behind: contact potential −1.90 eV and work of separation 2.13 J/m², with a bare work function of 4.77 eV for Co₂Si and La–Co nearest across (its joined cell's furthest atom, of La, moved 0.99 Å)", "another pair of endings ties with the first, in this ranking or in the potential's alone, so its values could have come first"], "bonding": "shortest distance across 2.10 Å (La–Co, the film's atom first); contacts within 1.17 times their covalent radii and 0.7 Å of both atoms' shortest: La–Co 9.8 per nm² at 2.10–3.33 Å, Te–Co 5.9 per nm² at 2.49–2.85 Å, La–Si 2.0 per nm² at 3.09–3.22 Å", "structure": {"cell_A": [[7.319, 6.982, 0.0], [-7.319, 6.982, 0.0], [0.0, 0.0, 38.4]], "symbols": "Co Si Si Co Co Co Co Si Si Co Co Co Co Si Si Co Co Co Co Si Si Co Co Co Co Si Si Co Co Co Co Si Si Co Co Co Co Si Si Co Co Co Co Si Si Co Co Co Co Si Si Co Co Co Co Si Si Co Co Co Co Si Si Co Co Co Co Si Si Co Co Co Co Si Si Co Co Co Co Si Si Co Co Co Co Si Si Co Co Co Co Si Si Co Co Co Co Si Si Co Co Co Co Si Si Co Co Co Co Si Si Co Co Co Co Si Si Co Co Co La Te La Te La Te La Te La Te La Te La Te La Te La Te La Te La Te La Te La Te La Te La Te La Te La Te La Te La Te La Te", "substrate_atoms": 120, "positions_from_the_learned_potential_A": [[-2.75, 7.46, 7.62], [-2.74, 9.7, 7.75], [6.4, 6.29, 8.21], [-0.91, 10.92, 8.36], [-0.92, 8.59, 8.86], [4.57, 5.4, 9.21], [-2.74, 10.02, 9.97], [-2.74, 7.69, 9.97], [-0.91, 11.21, 10.57], [6.4, 6.54, 10.61], [-0.91, 8.93, 11.28], [4.57, 5.04, 11.64], [-2.75, 7.43, 12.26], [-2.74, 9.74, 12.41], [6.4, 6.24, 12.89], [-0.91, 10.93, 13.02], [-0.95, 8.51, 13.67], [4.58, 5.46, 14.02], [-2.77, 10.02, 14.68], [-2.78, 7.73, 14.86], [-0.95, 11.19, 15.27], [6.41, 6.53, 15.43], [-0.97, 8.94, 16.1], [4.55, 5.03, 16.41], [-2.78, 7.37, 17.12], [-2.79, 9.6, 17.55], [6.38, 6.19, 17.72], [-1.01, 10.88, 17.68], [-0.79, 8.34, 18.45], [4.57, 5.37, 18.75], [-6.41, 7.46, 7.62], [0.92, 2.72, 7.75], [2.74, 6.29, 8.21], [2.75, 3.94, 8.36], [-4.57, 8.59, 8.86], [0.91, 5.4, 9.21], [0.91, 3.04, 9.97], [-6.4, 7.69, 9.97], [2.75, 4.23, 10.57], [2.74, 6.54, 10.61], [-4.57, 8.93, 11.28], [0.91, 5.04, 11.64], [-6.4, 7.43, 12.26], [0.92, 2.75, 12.41], [2.74, 6.24, 12.89], [2.74, 3.94, 13.02], [-4.58, 8.49, 13.69], [0.92, 5.44, 14.02], [0.94, 3.03, 14.67], [-6.4, 7.72, 14.87], [2.74, 4.22, 15.3], [2.76, 6.55, 15.37], [-4.59, 8.94, 16.15], [0.94, 5.09, 16.42], [-6.45, 7.37, 17.16], [0.95, 2.59, 17.58], [2.78, 6.25, 17.66], [2.71, 3.97, 17.71], [-4.57, 8.52, 18.56], [0.87, 5.81, 18.78], [0.91, 7.46, 7.62], [0.92, 9.7, 7.75], [-4.58, 6.29, 8.21], [2.75, 10.92, 8.36], [2.74, 8.59, 8.86], [0.91, 12.38, 9.21], [0.91, 10.02, 9.97], [0.92, 7.69, 9.97], [2.75, 11.21, 10.57], [-4.58, 6.54, 10.61], [2.74, 8.93, 11.28], [0.91, 12.02, 11.64], [0.91, 7.43, 12.26], [0.92, 9.74, 12.41], [-4.57, 6.24, 12.89], [2.74, 10.93, 13.02], [2.77, 8.51, 13.64], [0.92, 12.45, 14.03], [0.89, 10.01, 14.67], [0.92, 7.71, 14.69], [2.72, 11.22, 15.23], [-4.6, 6.52, 15.51], [2.77, 8.98, 15.97], [0.85, 11.97, 16.39], [0.93, 7.49, 16.9], [0.86, 9.72, 17.46], [-4.64, 6.29, 17.86], [2.74, 10.95, 17.53], [2.72, 8.52, 18.2], [0.9, 11.99, 18.74], [4.57, 7.46, 7.62], [-2.74, 2.72, 7.75], [-0.92, 6.29, 8.21], [-0.91, 3.94, 8.36], [-0.92, 1.61, 8.86], [-2.75, 5.4, 9.21], [-2.74, 3.04, 9.97], [4.57, 7.69, 9.97], [-0.91, 4.23, 10.57], [-0.92, 6.54, 10.61], [-0.91, 1.94, 11.28], [-2.74, 5.04, 11.64], [4.57, 7.43, 12.26], [-2.74, 2.75, 12.41], [-0.91, 6.24, 12.89], [-0.91, 3.94, 13.02], [-0.9, 1.52, 13.67], [-2.76, 5.48, 14.01], [-2.72, 3.05, 14.66], [4.6, 7.73, 14.79], [-0.86, 4.2, 15.29], [-0.92, 6.54, 15.34], [-0.87, 1.97, 16.11], [-2.7, 5.0, 16.3], [4.61, 7.45, 17.05], [-2.71, 2.76, 17.35], [-0.95, 6.2, 17.56], [-0.8, 3.95, 17.67], [-0.98, 1.64, 18.52], [-2.77, 5.11, 18.54], [-4.17, 8.51, 30.35], [1.69, 4.32, 30.78], [1.68, 4.32, 27.42], [-4.17, 8.5, 27.26], [-4.19, 8.5, 24.16], [1.65, 4.31, 24.02], [1.72, 4.24, 20.38], [-4.12, 8.52, 21.04], [0.22, 7.11, 30.35], [-1.24, 9.9, 30.78], [-1.24, 9.9, 27.42], [0.22, 7.11, 27.26], [0.21, 7.11, 24.1], [-1.26, 9.89, 24.04], [-1.28, 10.1, 20.39], [0.23, 7.26, 20.82], [1.69, 11.3, 30.35], [-7.1, 7.11, 30.78], [-7.1, 7.11, 27.42], [1.69, 11.3, 27.26], [1.66, 11.29, 24.16], [-7.1, 7.1, 24.05], [-6.97, 7.09, 20.37], [1.69, 11.27, 21.06], [-1.24, 2.92, 30.35], [-2.7, 5.71, 30.78], [-2.71, 5.71, 27.42], [-1.24, 2.92, 27.26], [-1.25, 2.88, 24.11], [-2.71, 5.69, 24.04], [-2.61, 5.77, 20.57], [-1.2, 2.83, 20.88], [4.61, 5.71, 30.35], [3.15, 8.51, 30.78], [3.15, 8.5, 27.42], [4.61, 5.71, 27.26], [4.59, 5.7, 24.19], [3.13, 8.5, 24.03], [3.22, 8.54, 20.29], [4.57, 5.8, 21.17]], "relaxed_positions_A": [[-2.75, 7.46, 7.62], [-2.74, 9.7, 7.75], [6.4, 6.29, 8.21], [-0.91, 10.92, 8.36], [-0.92, 8.59, 8.86], [4.57, 5.4, 9.21], [-2.74, 10.02, 9.97], [-2.74, 7.69, 9.97], [-0.91, 11.21, 10.57], [6.4, 6.54, 10.61], [-0.91, 8.93, 11.28], [4.57, 5.04, 11.64], [-2.75, 7.43, 12.26], [-2.74, 9.74, 12.41], [6.4, 6.24, 12.89], [-0.91, 10.93, 13.02], [-0.94, 8.5, 13.67], [4.58, 5.45, 14.04], [-2.77, 10.01, 14.67], [-2.78, 7.73, 14.88], [-0.95, 11.17, 15.29], [6.41, 6.52, 15.45], [-0.96, 8.93, 16.11], [4.55, 5.03, 16.42], [-2.78, 7.38, 17.11], [-2.79, 9.63, 17.62], [6.38, 6.21, 17.79], [-0.98, 10.88, 17.66], [-0.82, 8.35, 18.43], [4.57, 5.23, 18.76], [-6.41, 7.46, 7.62], [0.92, 2.72, 7.75], [2.74, 6.29, 8.21], [2.75, 3.94, 8.36], [-4.57, 8.59, 8.86], [0.91, 5.4, 9.21], [0.91, 3.04, 9.97], [-6.4, 7.69, 9.97], [2.75, 4.23, 10.57], [2.74, 6.54, 10.61], [-4.57, 8.93, 11.28], [0.91, 5.04, 11.64], [-6.4, 7.43, 12.26], [0.92, 2.75, 12.41], [2.74, 6.24, 12.89], [2.74, 3.94, 13.02], [-4.58, 8.47, 13.7], [0.93, 5.43, 14.04], [0.94, 3.02, 14.67], [-6.39, 7.73, 14.92], [2.74, 4.21, 15.31], [2.76, 6.55, 15.38], [-4.58, 8.94, 16.16], [0.94, 5.12, 16.43], [-6.45, 7.33, 17.19], [0.95, 2.55, 17.65], [2.8, 6.27, 17.69], [2.68, 3.99, 17.69], [-4.56, 8.52, 18.59], [0.88, 5.82, 18.78], [0.91, 7.46, 7.62], [0.92, 9.7, 7.75], [-4.58, 6.29, 8.21], [2.75, 10.92, 8.36], [2.74, 8.59, 8.86], [0.91, 12.38, 9.21], [0.91, 10.02, 9.97], [0.92, 7.69, 9.97], [2.75, 11.21, 10.57], [-4.58, 6.54, 10.61], [2.74, 8.93, 11.28], [0.91, 12.02, 11.64], [0.91, 7.43, 12.26], [0.92, 9.74, 12.41], [-4.57, 6.24, 12.89], [2.74, 10.93, 13.02], [2.77, 8.51, 13.64], [0.92, 12.45, 14.05], [0.89, 10.01, 14.67], [0.92, 7.72, 14.71], [2.73, 11.21, 15.23], [-4.59, 6.5, 15.53], [2.76, 8.96, 15.99], [0.85, 11.98, 16.41], [0.93, 7.49, 16.9], [0.88, 9.7, 17.53], [-4.62, 6.3, 17.91], [2.73, 10.96, 17.48], [2.75, 8.53, 18.25], [0.91, 11.98, 18.74], [4.57, 7.46, 7.62], [-2.74, 2.72, 7.75], [-0.92, 6.29, 8.21], [-0.91, 3.94, 8.36], [-0.92, 1.61, 8.86], [-2.75, 5.4, 9.21], [-2.74, 3.04, 9.97], [4.57, 7.69, 9.97], [-0.91, 4.23, 10.57], [-0.92, 6.54, 10.61], [-0.91, 1.94, 11.28], [-2.74, 5.04, 11.64], [4.57, 7.43, 12.26], [-2.74, 2.75, 12.41], [-0.91, 6.24, 12.89], [-0.91, 3.94, 13.02], [-0.89, 1.5, 13.68], [-2.76, 5.47, 14.03], [-2.71, 3.04, 14.68], [4.6, 7.73, 14.81], [-0.86, 4.19, 15.31], [-0.91, 6.54, 15.34], [-0.86, 1.96, 16.12], [-2.69, 5.03, 16.31], [4.63, 7.43, 17.04], [-2.7, 2.76, 17.41], [-0.96, 6.22, 17.59], [-0.77, 3.96, 17.66], [-0.99, 1.62, 18.52], [-2.77, 5.1, 18.57], [-4.18, 8.49, 30.44], [1.68, 4.3, 30.87], [1.67, 4.3, 27.51], [-4.18, 8.48, 27.36], [-4.19, 8.48, 24.2], [1.65, 4.29, 24.12], [1.69, 4.19, 20.39], [-4.14, 8.48, 21.09], [0.21, 7.09, 30.44], [-1.25, 9.88, 30.87], [-1.25, 9.88, 27.51], [0.21, 7.09, 27.36], [0.2, 7.08, 24.13], [-1.26, 9.87, 24.14], [-1.32, 10.06, 20.46], [0.16, 7.19, 20.84], [1.68, 11.28, 30.44], [-7.11, 7.09, 30.87], [-7.11, 7.09, 27.51], [1.68, 11.28, 27.36], [1.66, 11.27, 24.21], [-7.11, 7.08, 24.15], [-6.99, 7.07, 20.47], [1.63, 11.24, 21.1], [-1.25, 2.9, 30.44], [-2.72, 5.69, 30.87], [-2.72, 5.69, 27.51], [-1.25, 2.9, 27.36], [-1.26, 2.87, 24.13], [-2.72, 5.68, 24.12], [-2.69, 5.67, 20.59], [-1.25, 2.76, 20.91], [4.6, 5.69, 30.44], [3.14, 8.49, 30.87], [3.14, 8.48, 27.51], [4.6, 5.69, 27.36], [4.59, 5.68, 24.24], [3.12, 8.48, 24.12], [3.12, 8.51, 20.33], [4.53, 5.77, 21.19]], "largest_force_eV_per_A": 0.055}, "notes_on_the_results": {"warnings": ["Co₂Si relaxed to a volume 6% under that of the measured structure from which it started."]}, "run_times": ["structure search with the learned potential PET-MAD and D3 (160 atoms): 349 s on 16 vCPUs (AMD EPYC).", "r²SCAN+rVV10 relaxation of a slab in our DFT code, 7 runs (40 to 160 atoms): 30 to 869 s each on 16 vCPUs (AMD EPYC, Intel Xeon).", "r²SCAN+rVV10 single point of a slab in our DFT code, 7 runs (40 to 160 atoms): 37 to 602 s each on 16 vCPUs (AMD EPYC, Intel Xeon)."]}